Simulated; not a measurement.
{"fragment": "CH3", "formula": "CH3", "face": "HfSi(210)", "about": "Part of a network of reactions for the thermal atomic layer deposition of HfSi on itself. The slab was cut from the crystal at rev-vdW-DF2's lattice (a = 6.878, b = 3.778, c = 5.234 Å), and is 6.0 Å thick, with its lowest 42% of atoms held and Si outermost. In rev-vdW-DF2 it had the lowest surface energy of 39 endings of 9 low-index faces that aren't polar, each in its smallest cell, at chemical potentials midway between those of the film's equilibria with its two neighbouring solids. In rev-vdW-DF2's tests of this slab with Cl, CO and an adatom, a finer k-mesh than the energies' moved an energy of adsorption by up to 0.004 eV (0.2%), a wider cell (where the site was the same) by 0.009 eV (0.5%), and more held layers by 0.07 eV (4.1%), where the percentages are of those energies' mean size.", "method": "Plane-wave PAW DFT. rev-vdW-DF2 made the structures and vibrations, from starts that learned potentials proposed, and r²SCAN+rVV10, optB88-vdW and RPBE are single points on those structures. optB88-vdW is close kin to rev-vdW-DF2, so their agreement shows little, and RPBE has no dispersion, so it binds large fragments too weakly. A star marks what is adsorbed. Each fragment is alone in its cell on a clean face, where a film that grows is crowded and rough. Energies are electronic, with no zero-point energy unless they say so. The slab is Hf24Si24, with its lowest 20 atoms held, in a cell of 1.07 nm² by 22.5 Å, with a dipole correction. Its k-mesh is 2×2 shifted for structures and 3×3 for energies, which are extrapolated from a Gaussian smearing of 0.2 eV. Each energy had a search for lower electronic states. rev-vdW-DF2's also tested for a magnet, and the other methods have spin only where it found one. Free molecules and solids were relaxed in rev-vdW-DF2 too, in cells and meshes of their own, and each method has one cutoff for them and the slab. Atoms count as bonded within 1.22 times the sum of their covalent radii plus 0.1 Å, and hollows of different stacking aren't told apart. Wavenumbers are with the slab held still, so by the reduced mass the stretch of a bond to one of its atoms is too low, by up to about half where that atom is much the lighter.", "search": "The learned potential PET-MAD relaxed 32 starts, which were made by docking it at random sites. It then tried 16 changes to the lowest. Another learned potential relaxed 96 more starts. DFT relaxed 5 of the proposed structures.", "known_errors": ["Against 9 binding energies of H, O and small molecules on Ru, Rh and Ir, derived from measurements, the mean absolute error was 0.33 eV (29% of the mean size) in rev-vdW-DF2, 0.49 (43%) in r²SCAN+rVV10, 0.33 (29%) in optB88-vdW and 0.29 (25%) in RPBE. In rev-vdW-DF2, all of them were too strong. RPBE's error is mostly that of NH₃ and two alkanes, which it binds too weakly or not at all. In rev-vdW-DF2, 7 differences between them of over 0.2 eV (0.61 on average) were 25% off, and 100% had the right sign. So rev-vdW-DF2 missed our pass mark (0.2 eV and 25%, with differences under 50% off and 85% right in sign). Trends between faces are barely tested. No measured case had a halogen, a precursor or a large ligand, or was on Mo or a compound.", "A random 75 early fragments were searched again, about three times as hard and from another seed. In rev-vdW-DF2 that found a state over 0.1 eV lower (3% of a mean formation energy) in 6 of them, by at most 0.8 eV. The larger ones among them had had about 50 to 65 starts on PET-MAD, where later ones have 112."], "adsorption_energy_eV": {"reaction": "CH3(g) → CH3*", "unpaired_electrons_in_the_gas": 1, "rev-vdW-DF2": -1.97, "r²SCAN+rVV10": -1.85, "optB88-vdW": -1.88, "RPBE": -1.33, "range": "0.64 eV, 36% of their mean size (0.12 eV without RPBE)", "signs": "agree"}, "formation_energy_eV": {"reaction": "CH4(g) → CH3* + 0.5 H2(g)", "rev-vdW-DF2": 0.49, "r²SCAN+rVV10": 0.5, "optB88-vdW": 0.53, "RPBE": 1.04, "range": "0.55 eV, 86% of their mean size (0.04 eV without RPBE)", "signs": "agree"}, "desorption": {"about": "Whole, by detailed balance with an ideal gas, assuming that every collision sticks with no barrier, on 15 sites a nm². It may react sooner. The adsorbate's atoms vibrate harmonically on a rigid slab, with imaginary modes and those under 50 cm⁻¹ raised to that, which understates the entropy of what is loosely bound.", "°C": [200, 300, 400], "rev-vdW-DF2_zero_point_change_on_adsorbing_eV": 0.14, "free_energy_of_adsorption_at_10_Pa_eV": {"rev-vdW-DF2": [-0.7, -0.45, -0.2], "r²SCAN+rVV10": [-0.58, -0.33, -0.08], "optB88-vdW": [-0.61, -0.36, -0.12], "RPBE": [-0.06, 0.19, 0.43]}, "log10_rate_constant_per_s": {"rev-vdW-DF2": [-3.1, 0.3, 2.7], "r²SCAN+rVV10": [-1.8, 1.4, 3.6], "optB88-vdW": [-2.2, 1.1, 3.4], "RPBE": [3.6, 5.9, 7.5], "range": [6.7, 5.6, 4.8], "range_without_RPBE": [1.3, 1.1, 0.9]}}, "in_rev-vdW-DF2": {"bonded": "C to 2 Hf and 1 Si; H to 1 Hf (×2)", "bonds_to_the_slab_Å": {"C1–Si(s)": [2.04], "C1–Hf(s)": [2.69, 2.69], "H2–Hf(s)": [2.34], "H4–Hf(s)": [2.25]}, "own_bonds_Å": {"C1–H2": 1.12, "C1–H3": 1.1, "C1–H4": 1.13}, "bader_charge_e": -0.69, "bader_charges_e": {"C1": -0.7, "H2": -0.03, "H3": 0.07, "H4": -0.03}, "work_function_eV": {"clean": 4.4, "with_it": 4.01}, "d_band_centre_of_the_bonded_atoms_when_clean_eV": 1.42, "largest_move_of_a_slab_atom_Å": 0.12, "wavenumbers_cm-1": "193 211 339 401 642 765 1242 1320 1435 2630 2737 2968", "poses_and_their_eV_above_it_on_the_structures_mesh": [["C to 1 Hf and 1 Si; H to 1 Hf", 0.0], ["C to 2 Hf and 1 Si; H to 1 Hf (×2)", 0.0], ["C to 1 Hf", 0.03], ["C to 2 Hf", 0.05], ["C to 2 Hf", 0.14]], "structure_Å": "C1 0.00 0.00 1.30; H2 -0.85 -0.65 1.63; H3 0.68 -0.02 2.17; H4 -0.40 1.06 1.33; Hf(s) -0.47 1.50 -0.88; Hf(s) -1.11 -1.73 -0.43; Si(s) 1.36 -0.69 -0.05"}, "run_times": ["a search for a fragment's poses with the learned potential PET-MAD (52 atoms): 67 s on 16 vCPUs (AMD EPYC).", "relaxations with a learned potential, and not DFT (52 atoms): 12 s on one shared H100.", "rev-vdW-DF2 relaxation of a slab, 6 runs (48 to 52 atoms): 44 to 93 s each on 16 vCPUs (AMD EPYC, Intel Xeon).", "rev-vdW-DF2 single point on a slab, with a search for lower electronic states, 4 runs (48 to 52 atoms): 25 to 373 s each on 16 vCPUs (Intel Xeon).", "r²SCAN+rVV10 single point on a slab, with a search for lower electronic states, 2 runs (48 to 52 atoms): 90 to 250 s each on 16 vCPUs (AMD EPYC).", "optB88-vdW single point on a slab, with a search for lower electronic states, 2 runs (48 to 52 atoms): 36 to 50 s each on 16 vCPUs (AMD EPYC).", "RPBE single point on a slab, with a search for lower electronic states, 2 runs (48 to 52 atoms): 24 to 43 s each on 16 vCPUs (AMD EPYC, Intel Xeon).", "rev-vdW-DF2 force constants of an adsorbate by finite differences in the DFT code (52 atoms): 311 s on 16 vCPUs (Intel Xeon)."]}